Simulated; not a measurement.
{"material": "amorphous Ga₃₀Ge₃₀W₂₀Zn₂₀ oxide", "nominal_atomic_percent": {"Ga": 10.53, "Ge": 10.53, "O": 64.91, "W": 7.02, "Zn": 7.02}, "how_its_cells_were_made": "The learned potential PET-MAD-S 1.6 cooled 6 melts of about 99 atoms (starting temperature 3000 to 3600 K) at 66 to 79 K/ps, with its pressure corrected to DFT's, to 45% of their starting temperature, and then to 300 K in a few ps. VASP, in r²SCAN+rVV10 without spin, then relaxed each glass's atoms and volume at 0 K. Springs kept the hot anions from pairing. So fast a quench leaves more disorder than a real glass has, and the composition may really crystallise or unmix.", "cells": 6, "density": {"method": "The volume that VASP's r²SCAN+rVV10 gave after the learned potential's quench.", "known_error": "It was 4% from the measured density (root mean square) in 45 oxide glasses and dense films.", "g_per_cm3": 5.12}, "thermal_conductivity": {"method": "Calculated by the harmonic theory of Allen and Feldman, in r²SCAN+rVV10 without spin, by our plane-wave PAW DFT code. That relaxed each cell's atoms again at its volume, to 0.003 eV/Å, and found its force constants by perturbation theory, at 500 eV and Γ. They were interpolated to 4×4×4 wavevectors, with the long-ranged forces of the Born charges. A mode's diffusivity sums its couplings to the others by the heat flux, and we gave that sum's delta function a Gaussian's standard deviation of 1 to 1.1 meV, which is four spacings of the lower half of the modes. The modes have Bose–Einstein statistics, and the structure is frozen at every temperature. Anharmonicity, the long free paths of sound waves, any electrons' heat and a film's interfaces are left out.", "known_error": "It usually reads low, and it failed its check on films. For about 55 bulk oxide glasses at room temperature, it gave a median 0.8 of the measured value, and 0.65 to 1.1 for eight in ten. About a quarter of those were measured as diffusivities, which we multiplied by our own heat capacities. For 19 oxide and nitride films the median was 0.8 too, but that range was 0.5 to 1.6, and it predicted the changes between one laboratory's films no better than assuming none. In–Zn and In–Ga–Zn oxides read 0.45 to 0.75, and no oxide of Hf or Zr could be checked. Other temperatures are nearly unchecked, and the cold values can be much lower still, as Si₃N₄'s was at 100 K.", "numerical_tests": "In tests on three to fourteen oxide cells each, other k-points, a higher cutoff or HSE06 moved the value at 300 K by under 2%. Twice the atoms moved Al₂O₃'s by 2%, and SiO₂'s by −1 ± 8%. VASP's force constants, with our own sum, agreed within 3% in two cells.", "cautions": ["Some of these results are doubtful; see the notes after them."], "at_300_k_w_per_m_k": 0.572, "its_standard_error_over_the_cells": 0.02, "by_cell_at_300_k_w_per_m_k": {"1": 0.569, "2": 0.487, "3": 0.586, "4": 0.602, "5": 0.584, "6": 0.603}, "thermal_diffusivity_at_300_k_mm2_per_s": 0.263, "by_temperature_w_per_m_k": {"100 K": 0.343, "150 K": 0.439, "200 K": 0.499, "250 K": 0.541, "300 K": 0.572, "400 K": 0.612, "500 K": 0.636, "600 K": 0.651}, "notes_on_the_results": {"cautions": ["In cell 3, some interpolated modes away from Γ are imaginary, and are left out."]}}, "minimum_thermal_conductivity": {"method": "Cahill and Pohl's formula, for comparison, with the speeds of sound from Voigt's averages of VASP's r²SCAN+rVV10 elastic constants. For those a learned potential proposed how the ions follow a strain.", "known_error": "For about 75 oxides and nitrides, the value at 300 K was a median 1.0 times the measured one, and 0.7 to 1.6 for eight in ten. Such cells' Young's moduli average about a fifth under the measured ones, so the speeds are probably a tenth low.", "longitudinal_and_transverse_speeds_km_per_s": [4.08, 2.22], "at_300_k_w_per_m_k": 0.76, "at_high_temperature_w_per_m_k": 0.82}, "thermodynamics": {"method": "Our harmonic sums over the same r²SCAN+rVV10 modes of our DFT code, at constant volume.", "known_error": "They weren't checked against measurements. They leave out anharmonicity, expansion, the glass transition and the configurational entropy.", "heat_capacity_j_per_g_k": {"100 K": 0.191, "150 K": 0.274, "200 K": 0.338, "250 K": 0.386, "300 K": 0.424, "400 K": 0.475, "500 K": 0.507, "600 K": 0.526}, "vibrational_entropy_at_300_k_j_per_k_and_mole_of_atoms": 20.5, "zero_point_energy_mev_per_atom": 73.3}, "vibrations": {"method": "Our sums over the same harmonic r²SCAN+rVV10 modes and Allen–Feldman diffusivities of our DFT code, with the cells pooled. A participation ratio is 1 where all atoms share a mode's energy equally.", "known_error": "They weren't checked against measurements. In four cells of various glasses, VASP's wavenumbers agreed within about 5 cm⁻¹ (root mean square). So small a cell describes the lowest band poorly, and overstates a localised mode's participation ratio.", "columns": ["per cent of the modes", "their mean diffusivity in mm²/s", "per cent of the conductivity at 300 K", "their mean participation ratio at Γ", "per cent of the infrared intensity at Γ, by the Born charges of every cell"], "by_wavenumber_per_cm": {"0 to 100": [11.4, 0.467, 27.4, 0.27, 0.6], "100 to 200": [18.6, 0.337, 31.3, 0.39, 3.6], "200 to 300": [16.9, 0.266, 20.8, 0.41, 8.7], "300 to 400": [13.0, 0.173, 9.5, 0.32, 9.7], "400 to 500": [8.5, 0.096, 2.9, 0.16, 8.4], "500 to 600": [8.4, 0.1, 2.5, 0.13, 12.2], "600 to 700": [4.2, 0.097, 1.0, 0.08, 14.0], "700 to 800": [6.8, 0.144, 1.9, 0.13, 19.3], "800 to 900": [7.1, 0.179, 1.9, 0.13, 16.4], "900 to 1000": [3.9, 0.141, 0.7, 0.09, 6.3], "1000 to 1100": [1.3, 0.016, 0.0, 0.04, 0.8]}}, "dielectric_response": {"method": "Perturbation theory in r²SCAN+rVV10 by our DFT code, on a shifted 2×2×2 mesh, with the ions' part from the harmonic modes at Γ. One soft mode can dominate that part in a cell, so these are medians over every cell.", "known_error": "These weren't themselves checked against measurements. In 356 oxide cells both constants were a median 2% above those of a method in VASP, whose static constant erred by about 25% against measured oxides. That one was 1.6 to 1.8 times too high for five of nine films with much La or Zr, and only 0.4 to 0.6 of the four highest measured constants, those of Nb₂O₅, SrTa₂O₆, LaLuO₃ and a bismuth borate.", "electronic_dielectric_constant": 3.34, "static_dielectric_constant": 8.95, "mean_born_charges_e": {"Ga": 3.07, "Ge": 3.49, "O": -1.82, "W": 4.79, "Zn": 2.29}}, "run_times": ["r²SCAN+rVV10 relaxation, perturbation theory with a field and Allen–Feldman sums in our DFT code, 6 runs (97 to 102 atoms): 609 to 792 s each on 16 vCPUs (AMD EPYC)."]}